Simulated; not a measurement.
{"formula": "NaTiSn(PO4)3", "space_group": "R3c", "property": "relaxed structure and formation energy", "method": {"name": "r²SCAN", "program": "dft", "known_error": "On oxides and halides in our tests, it missed measured formation enthalpies by 0.07 eV per atom and volumes by 1% on average. Its competing phases and elements may have used any of our builds. Put on one zero, their energies agreed within 0.13 meV per atom in nine of ten, but about one magnetic run in fifty ended in another state."}, "notes": ["A learned potential took the relaxation's first steps, and DFT finished it. No distortion of lower symmetry was looked for, except any that an order of spins or orbitals brings, so the crystal may be unstable against one.", "The values with spin–orbit coupling rest on a further run, with no atom moved. All the others leave it out.", "The hull is built from a list of measured and predicted phases of these elements, in the same method. Most of those were relaxed by a learned potential and then loosely by DFT, which in a few left the potential's cell as it was.", "In our tests the cohesive energies of 22 transition metals missed by 0.4 eV per atom on average, and a compound carries its elements' errors in proportion.", "A label such as O1 counts that element's sites, in the structure's order.", "Our list of phases has no other structure of this formula, so none was compared.", "The relaxed crystal is itself among the listed phases, one from the Materials Project.", "In a wide-gap oxide of Ti, V, Nb, Ta, Mo or W, the gap in r²SCAN is typically 0 to 15% below the measured edge of absorption, by our tests."], "values": {"formation_energy_eV_per_atom": -2.519, "energy_above_hull_meV_per_atom": 4, "cohesive_energy_eV_per_atom": 5.48, "band_gap_eV": 3.06, "gap_is_direct": true, "least_direct_gap_eV": 3.06, "density_g_per_cm3": 3.35, "volume_Å3_per_atom": 13.06, "magnetic_order": "none", "formation_energy_with_spin_orbit_eV_per_atom": -2.518, "band_gap_with_spin_orbit_eV": 3.06, "least_direct_gap_with_spin_orbit_eV": 3.06, "dimensions_of_bonding": 3, "is_polar": true, "nearest_neighbours_Å": {"P–O": 1.52, "Ti–O": 1.93, "Sn–O": 1.99, "Na–O": 2.43}, "neighbours": {"Na": "6 O (3 at 2.43 and 3 at 2.47 Å)", "Ti": "6 O (3 at 1.93 and 3 at 1.98 Å) [TiO₆ octahedron, angles 84 to 95°]", "Sn": "6 O (3 at 1.99 and 3 at 2.03 Å) [SnO₆ octahedron, angles 83 to 96°]", "P": "4 O (1 at 1.52, 2 at 1.53 and 1 at 1.54 Å)", "O1": "1 P at 1.53 Å, 1 Sn at 2.03 Å (P–O–Sn 142°) and 1 Na at 2.47 Å", "O2": "1 P at 1.54 Å and 1 Ti at 1.93 Å (P–O–Ti 158°)", "O3": "1 P at 1.52 Å and 1 Sn at 1.99 Å (P–O–Sn 151°)", "O4": "1 P at 1.53 Å, 1 Ti at 1.98 Å (P–O–Ti 143°) and 1 Na at 2.43 Å"}, "shortest_distances_of_other_pairs_Å": {"Na–Ti": 3.16, "Na–Sn": 3.22}, "lowest_mixture_of_other_formulas": [{"formula": "NaSn2(PO4)3", "space_group": "R-3", "share_of_atoms": 0.5, "formation_energy_eV_per_atom": -2.268, "structure_is_from": "the Materials Project"}, {"formula": "NaTi2(PO4)3", "space_group": "R-3c", "share_of_atoms": 0.5, "formation_energy_eV_per_atom": -2.778, "structure_is_from": "the Materials Project"}], "energy_above_that_mixture_meV_per_atom": 4}, "structure": {"cell": {"a": 8.605, "c": 21.993}, "sites": [["Na", "6a", 0, 0, -0.0002], ["Ti", "6a", 0, 0, 0.1434], ["Sn", "6a", 0, 0, 0.3535], ["P", "18b", 0.0035, 0.2923, 0.2485], ["O", "18b", 0.0146, 0.1882, 0.9126], ["O", "18b", 0.0174, 0.1946, 0.1921], ["O", "18b", 0.1478, 0.4582, 0.9732], ["O", "18b", 0.1752, 0.4756, 0.2525]], "relaxed_in": "r²SCAN", "before_relaxation": {"source": "a calculated one from the Materials Project", "space_group": "R3c", "cell": {"a": 8.681, "c": 22.425}, "sites": [["Na", "6a", 0, 0, 0], ["Ti", "6a", 0, 0, 0.1445], ["Sn", "6a", 0, 0, 0.3522], ["P", "18b", 0.0017, 0.2906, 0.2485], ["O", "18b", 0.0214, 0.1908, 0.911], ["O", "18b", 0.0238, 0.1963, 0.1932], ["O", "18b", 0.1512, 0.4561, 0.9723], ["O", "18b", 0.1701, 0.4756, 0.2545]]}}, "notes_on_the_results": {"notes": ["Through its 6 O, Na shares faces with 1 Ti and 1 Sn, and corners with 6 P. Through its 6 O, Ti shares a face with 1 Na, and corners with 6 P. Through its 6 O, Sn shares a face with 1 Na, and corners with 6 P. Through its 4 O, P shares corners with 2 Na, 2 Ti and 2 Sn.", "The formation energy is relative to bcc Na, ω-Ti (lower in r²SCAN than its usual form), grey Sn, black P (measured enthalpies usually start from red P or else from white P, which lies higher) and O₂ molecules.", "No moments survive from a start with parallel spins.", "The band gap is direct, at Γ."]}, "run_times": {"relaxation_and_ground_state": ["The learned potential PET-MAD, first guess at the structure, which DFT may not use (36 atoms): 10 s on 4 vCPUs (Intel Xeon).", "r²SCAN single point, 2 runs (36 atoms): 17 s (16 k-points) and 43 s (3×3×3 k-mesh, spin-polarised) on 4 vCPUs (Intel Xeon).", "r²SCAN single point (36 atoms, 108 k-points): 17 s on 16 vCPUs (Intel Xeon).", "r²SCAN relaxation (36 atoms, 3×3×3 k-mesh, 5 steps): 18 s on 16 vCPUs (Intel Xeon).", "r²SCAN single point with band energies (36 atoms, 3×3×3 k-mesh, bands at 35 k-points): 23 s on 16 vCPUs (Intel Xeon).", "r²SCAN single point with band energies (36 atoms, 3×3×3 k-mesh, bands at 3 k-points): 28 s on 4 vCPUs (Intel Xeon).", "r²SCAN+SOC single point with band energies (36 atoms, 16 k-points, bands at 7 k-points): 15 s on 16 vCPUs (AMD EPYC).", "Together these used 26 vCPU-minutes."]}}